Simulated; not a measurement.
{"material": "amorphous HfO₂ on InGaP₂", "family": "amorphous insulators on silicon, germanium and other cubic channels", "design": {"channel": "InGaP2", "host": "Hf", "guest": "Hf", "share": 0.3, "nitrogen": 0}, "what": "one periodic stack of amorphous HfO₂ and InGaP₂(001), with two interfaces", "formula": "Ga24Hf42In24O96P40", "method": "A stack is periodic, with two abrupt interfaces on InGaP₂(001), and has no native oxide, interlayer, hydrogen or fixed charge. Both of the channel's faces end in Ga and In. The insulator has just enough extra anions to take the electrons of the faces' cut bonds. The channel is an unstrained, ordered cell of eight atoms, and not a random alloy. The insulator was melted and quenched between the faces by the learned potential PET-MAD, with every mass set to 25 u, under restraints that keep the channel whole, its back bonds free of anions, the anions apart and the film unpolarised. Then r²SCAN relaxed it for up to about eight steps at one k-point, with the channel's inner planes held, and lined up the two sides by the potentials at their atoms. The insulator's edges are medians over 6 cells of the glass alone, which PET-MAD quenched and r²SCAN relaxed. They are from PBE0 with 1/ε∞ of exact exchange, in one snapshot of PET-MAD's zero-point and 300 K vibrations. The channel's edges are HSE06's at r²SCAN's lattice, with the valence edge raised as spin–orbit coupling raises r²SCAN's. The code is our DFT code, but for the channel's lattice and spin–orbit shift and the glass's ε∞, which are VASP's.", "check_against_measurements": {"summary": "This method failed its check, against internal photoemission from one group on 12 channels and photoemission from seven groups on silicon. Between channels, a change in the insulator's conduction edge over the channel's valence edge was 0.68 eV off (root mean square), where 0.5 was allowed and predicting no change gives 0.70. A change of insulator was 0.69 eV off for electrons, against 0.64, and 0.87 for holes, against 0.92. Without silica, both were about twice as far off as predicting no change. Against internal photoemission, the conduction edges of insulators other than silica lay 0.5 eV too low on silicon, on average, and 0.5 eV too high on germanium. Barriers for holes were 0.7 eV too high on average, and Al₂O₃'s and HfO₂'s on silicon 0.9 to 2.3 eV too high. Nine of the alloy channels weren't compared, SiGe among them. The channel's gap, which the barrier for electrons subtracts, is unchecked, as are the density, the permittivity and the bonds.", "properties": {}}, "caveats": ["The potential feels no long-range field, and it sets where the ions near the interface end up, and so the interface's dipole. Melting eight pairs again in r²SCAN moved their mean barriers by up to 0.7 eV, and the standard errors leave that out.", "A stack has a gap if r²SCAN gives it over 0.3 eV at its one k-point. The others are averaged in, and the mean is unsound if they are the majority.", "By our own rule, a cell is partly crystallised if its cations' strongest Bragg peak is over half a perfect crystal's. Glassy ones have 0.15 to 0.4 of it, and some lie between.", "The hybrid's gaps of these glasses can miss those of real films by about 2 eV either way. Silica's is 9.9 eV against a measured 8.9 (Afanas'ev and Stesmans, 2000)."], "this_stack": {"electron_barrier_ev": 2.163, "hole_barrier_ev": 2.327, "r2scan_gap_at_one_k_point_ev": 1.302}, "mean_of_all_stacks": {"electron_barrier_ev": 2.104, "hole_barrier_ev": 2.387, "percent_with_a_gap": 100.0}, "partly_crystallised": false, "strongest_bragg_peak_of_the_cations": 0.209, "mean_atom_of_the_channel_faces": {"bonds_to_insulator_anions": 2.125, "bonds_to_insulator_cations": 0.188, "bonds_along_the_face": 0.0, "share_with_under_four_bonds": 0.062}, "largest_force_left_ev_angstrom": 0.038, "quench_ps": 13.8, "structure_from_learned_potential": {"lattice_angstrom": [[11.355, 0.0, 0.0], [0.0, 11.355, 0.0], [0.0, 0.0, 30.556]], "sites_fractional": [["Ga", 0.0027, 0.9959, 0.4516], ["In", 0.2036, 0.2322, 0.4762], ["Ga", 0.0285, 0.5129, 0.4642], ["In", 0.2579, 0.7336, 0.4685], ["Ga", 0.5237, 0.0412, 0.479], ["In", 0.7491, 0.2484, 0.4671], ["Ga", 0.5249, 0.5161, 0.4624], ["In", 0.7608, 0.755, 0.4666], ["P", 0.1178, 0.3708, 0.418], ["P", 0.3864, 0.142, 0.4292], ["P", 0.1306, 0.8656, 0.4181], ["P", 0.3998, 0.6337, 0.4167], ["P", 0.6198, 0.373, 0.4176], ["P", 0.8847, 0.1341, 0.415], ["P", 0.6169, 0.8881, 0.4263], ["P", 0.9004, 0.6333, 0.4197], ["Ga", 0.0016, 0.2543, 0.37], ["In", 0.2632, 0.0088, 0.3755], ["Ga", 0.0064, 0.7521, 0.3707], ["In", 0.2571, 0.503, 0.3733], ["Ga", 0.4979, 0.2525, 0.3738], ["In", 0.748, 0.0002, 0.3727], ["Ga", 0.5077, 0.7611, 0.3726], ["In", 0.757, 0.5048, 0.3736], ["P", 0.1144, 0.125, 0.3252], ["P", 0.3856, 0.375, 0.3252], ["P", 0.1144, 0.625, 0.3252], ["P", 0.3856, 0.875, 0.3252], ["P", 0.6144, 0.125, 0.3252], ["P", 0.8856, 0.375, 0.3252], ["P", 0.6144, 0.625, 0.3252], ["P", 0.8856, 0.875, 0.3252], ["Ga", 0.0, 0.0, 0.2787], ["In", 0.25, 0.25, 0.2787], ["Ga", 0.0, 0.5, 0.2787], ["In", 0.25, 0.75, 0.2787], ["Ga", 0.5, 0.0, 0.2787], ["In", 0.75, 0.25, 0.2787], ["Ga", 0.5, 0.5, 0.2787], ["In", 0.75, 0.75, 0.2787], ["P", 0.1144, 0.375, 0.2323], ["P", 0.3856, 0.125, 0.2323], ["P", 0.1144, 0.875, 0.2323], ["P", 0.3856, 0.625, 0.2323], ["P", 0.6144, 0.375, 0.2323], ["P", 0.8856, 0.125, 0.2323], ["P", 0.6144, 0.875, 0.2323], ["P", 0.8856, 0.625, 0.2323], ["Ga", 0.0, 0.25, 0.1858], ["In", 0.25, 0.0, 0.1858], ["Ga", 0.0, 0.75, 0.1858], ["In", 0.25, 0.5, 0.1858], ["Ga", 0.5, 0.25, 0.1858], ["In", 0.75, 0.0, 0.1858], ["Ga", 0.5, 0.75, 0.1858], ["In", 0.75, 0.5, 0.1858], ["P", 0.1144, 0.125, 0.1394], ["P", 0.3856, 0.375, 0.1394], ["P", 0.1144, 0.625, 0.1394], ["P", 0.3856, 0.875, 0.1394], ["P", 0.6144, 0.125, 0.1394], ["P", 0.8856, 0.375, 0.1394], ["P", 0.6144, 0.625, 0.1394], ["P", 0.8856, 0.875, 0.1394], ["Ga", 0.0009, 0.0, 0.0937], ["In", 0.2446, 0.2544, 0.0926], ["Ga", 0.9973, 0.5016, 0.0923], ["In", 0.2495, 0.749, 0.0939], ["Ga", 0.4972, 0.0094, 0.095], ["In", 0.7373, 0.2589, 0.093], ["Ga", 0.4965, 0.5046, 0.0922], ["In", 0.7514, 0.7475, 0.094], ["P", 0.1076, 0.3767, 0.0448], ["P", 0.3801, 0.1275, 0.0472], ["P", 0.1187, 0.8751, 0.0467], ["P", 0.3755, 0.6238, 0.0439], ["P", 0.61, 0.3889, 0.0433], ["P", 0.8706, 0.1193, 0.0517], ["P", 0.6204, 0.8871, 0.0537], ["P", 0.8779, 0.6211, 0.0449], ["Ga", 0.9696, 0.2513, 0.0079], ["In", 0.2776, 0.9707, 0.9999], ["Ga", 0.9995, 0.7467, 0.0035], ["In", 0.2257, 0.5113, 0.9933], ["Ga", 0.4624, 0.2818, 0.0041], ["In", 0.7652, 0.9785, 0.0005], ["Ga", 0.5055, 0.762, 0.0129], ["In", 0.7661, 0.4869, 0.9919], ["O", 0.8143, 0.7153, 0.5322], ["O", 0.8796, 0.4387, 0.6785], ["O", 0.0793, 0.6343, 0.968], ["O", 0.8932, 0.2152, 0.5269], ["O", 0.444, 0.7611, 0.7111], ["O", 0.0038, 0.7256, 0.7579], ["Hf", 0.3906, 0.5792, 0.7145], ["Hf", 0.846, 0.5853, 0.6413], ["O", 0.102, 0.3801, 0.6262], ["Hf", 0.4269, 0.8458, 0.5598], ["O", 0.8986, 0.4502, 0.7639], ["O", 0.3521, 0.2225, 0.8794], ["O", 0.7995, 0.6513, 0.7122], ["O", 0.4168, 0.4709, 0.5029], ["O", 0.8022, 0.2991, 0.8902], ["Hf", 0.4282, 0.379, 0.9094], ["O", 0.891, 0.3597, 0.9717], ["O", 0.6566, 0.3221, 0.72], ["O", 0.5241, 0.8188, 0.8915], ["O", 0.432, 0.9957, 0.7904], ["Hf", 0.7211, 0.1613, 0.748], ["O", 0.0793, 0.6479, 0.8277], ["Hf", 0.4313, 0.8443, 0.831], ["Hf", 0.4853, 0.2601, 0.7179], ["O", 0.074, 0.1263, 0.7689], ["O", 0.2617, 0.4605, 0.6843], ["Hf", 0.238, 0.0638, 0.9], ["O", 0.562, 0.2104, 0.785], ["O", 0.6521, 0.6199, 0.8607], ["O", 0.637, 0.5428, 0.5753], ["O", 0.0759, 0.424, 0.903], ["O", 0.2969, 0.9101, 0.6013], ["O", 0.5703, 0.0998, 0.7107], ["O", 0.9931, 0.7814, 0.8933], ["O", 0.4201, 0.4111, 0.744], ["O", 0.93, 0.9147, 0.7993], ["Hf", 0.7626, 0.8454, 0.5717], ["O", 0.2327, 0.6968, 0.6809], ["O", 0.1534, 0.9614, 0.9436], ["Hf", 0.7339, 0.4598, 0.8642], ["Hf", 0.9896, 0.9366, 0.9192], ["O", 0.4226, 0.9722, 0.5172], ["Hf", 0.5817, 0.6539, 0.9192], ["O", 0.264, 0.7925, 0.8238], ["O", 0.0746, 0.1687, 0.5765], ["O", 0.4435, 0.6561, 0.8249], ["Hf", 0.5986, 0.7004, 0.6669], ["O", 0.2954, 0.1522, 0.6153], ["Hf", 0.2764, 0.5081, 0.5366], ["O", 0.0084, 0.6578, 0.659], ["O", 0.0912, 0.1359, 0.6687], ["Hf", 0.1955, 0.3128, 0.851], ["O", 0.4282, 0.8701, 0.9765], ["Hf", 0.4429, 0.1481, 0.8242], ["O", 0.1683, 0.3596, 0.5309], ["Hf", 0.9816, 0.2909, 0.7717], ["O", 0.5751, 0.5891, 0.734], ["Hf", 0.5288, 0.9362, 0.7342], ["O", 0.1047, 0.9833, 0.8559], ["Hf", 0.1584, 0.0391, 0.6128], ["O", 0.3468, 0.37, 0.9718], ["O", 0.8345, 0.1869, 0.7988], ["O", 0.6056, 0.8472, 0.5533], ["Hf", 0.3349, 0.8423, 0.6628], ["O", 0.3753, 0.9821, 0.8704], ["O", 0.6765, 0.5249, 0.6592], ["O", 0.5825, 0.3484, 0.8756], ["O", 0.5663, 0.8212, 0.7885], ["O", 0.3628, 0.9761, 0.7049], ["Hf", 0.7672, 0.5258, 0.5331], ["O", 0.6239, 0.7032, 0.9787], ["Hf", 0.1505, 0.5571, 0.6441], ["Hf", 0.9681, 0.2816, 0.6654], ["O", 0.7128, 0.5223, 0.9289], ["O", 0.6575, 0.8377, 0.7042], ["O", 0.6417, 0.1319, 0.507], ["Hf", 0.2723, 0.6053, 0.8304], ["O", 0.2965, 0.2436, 0.7997], ["O", 0.2201, 0.6327, 0.8932], ["Hf", 0.6611, 0.2021, 0.909], ["O", 0.9863, 0.1552, 0.9594], ["O", 0.0945, 0.0869, 0.4917], ["O", 0.3666, 0.4158, 0.5908], ["O", 0.7842, 0.716, 0.7954], ["Hf", 0.0648, 0.7967, 0.7005], ["O", 0.9071, 0.8718, 0.9742], ["Hf", 0.9659, 0.0492, 0.5414], ["O", 0.0823, 0.3332, 0.7188], ["Hf", 0.1862, 0.0661, 0.7192], ["O", 0.2981, 0.2175, 0.7126], ["O", 0.0141, 0.2478, 0.8416], ["O", 0.6552, 0.0447, 0.9495], ["Hf", 0.9191, 0.5994, 0.7965], ["O", 0.4548, 0.5456, 0.9259], ["O", 0.6644, 0.5871, 0.4826], ["Hf", 0.2402, 0.3741, 0.7482], ["O", 0.7214, 0.3545, 0.525], ["Hf", 0.0903, 0.8322, 0.808], ["O", 0.7054, 0.4877, 0.7971], ["O", 0.4865, 0.8026, 0.6279], ["O", 0.8937, 0.5005, 0.5876], ["Hf", 0.8077, 0.8366, 0.7432], ["O", 0.3464, 0.7148, 0.5286], ["O", 0.8899, 0.0554, 0.8867], ["O", 0.1613, 0.5837, 0.4903], ["Hf", 0.2919, 0.3093, 0.6357], ["O", 0.4572, 0.3233, 0.6596], ["O", 0.6243, 0.2868, 0.6029], ["Hf", 0.543, 0.4399, 0.6136], ["O", 0.8749, 0.218, 0.7175], ["O", 0.896, 0.5387, 0.8591], ["O", 0.5664, 0.0959, 0.8733], ["Hf", 0.0545, 0.6093, 0.8986], ["Hf", 0.9974, 0.3383, 0.5605], ["O", 0.3153, 0.4436, 0.8602], ["O", 0.1435, 0.2067, 0.9028], ["O", 0.3621, 0.0702, 0.9478], ["Hf", 0.7329, 0.2056, 0.5649], ["Hf", 0.7404, 0.4788, 0.7239], ["O", 0.1504, 0.9003, 0.7519], ["O", 0.2039, 0.5963, 0.5882], ["O", 0.9034, 0.9345, 0.4952], ["O", 0.7181, 0.9881, 0.7596], ["O", 0.7979, 0.0266, 0.574], ["Hf", 0.9541, 0.0727, 0.8255], ["O", 0.5438, 0.2669, 0.951], ["O", 0.265, 0.5608, 0.7651], ["O", 0.9212, 0.8873, 0.6989], ["O", 0.749, 0.741, 0.6257], ["Hf", 0.6125, 0.648, 0.7965], ["O", 0.8773, 0.2645, 0.6089], ["O", 0.4632, 0.5749, 0.6547], ["O", 0.1232, 0.3992, 0.7986], ["Hf", 0.4983, 0.9731, 0.9249], ["Hf", 0.9734, 0.2781, 0.9116], ["O", 0.1632, 0.9281, 0.67], ["O", 0.9386, 0.4523, 0.5091], ["O", 0.0348, 0.9398, 0.5842]]}, "structure_after_r2scan": {"lattice_angstrom": [[11.355, 0.0, 0.0], [0.0, 11.355, 0.0], [0.0, 0.0, 30.556]], "sites_fractional": [["Ga", 0.0003, 0.9927, 0.4454], ["In", 0.1992, 0.2243, 0.4743], ["Ga", 0.0224, 0.5063, 0.4628], ["In", 0.2521, 0.7271, 0.4676], ["Ga", 0.5201, 0.0308, 0.4764], ["In", 0.7486, 0.2428, 0.4661], ["Ga", 0.523, 0.5141, 0.4616], ["In", 0.7738, 0.7657, 0.4673], ["P", 0.1156, 0.3662, 0.4168], ["P", 0.384, 0.1398, 0.4282], ["P", 0.1311, 0.8603, 0.4157], ["P", 0.3984, 0.6328, 0.4161], ["P", 0.6178, 0.369, 0.4172], ["P", 0.8821, 0.1338, 0.4118], ["P", 0.6164, 0.882, 0.4255], ["P", 0.898, 0.6324, 0.419], ["Ga", 0.0011, 0.2536, 0.3688], ["In", 0.2627, 0.0079, 0.3753], ["Ga", 0.0044, 0.7492, 0.37], ["In", 0.2555, 0.501, 0.3739], ["Ga", 0.4964, 0.2506, 0.3736], ["In", 0.7444, 0.9969, 0.3724], ["Ga", 0.5072, 0.7597, 0.3726], ["In", 0.7543, 0.5033, 0.3744], ["P", 0.1144, 0.125, 0.3252], ["P", 0.3856, 0.375, 0.3252], ["P", 0.1144, 0.625, 0.3252], ["P", 0.3856, 0.875, 0.3252], ["P", 0.6144, 0.125, 0.3252], ["P", 0.8856, 0.375, 0.3252], ["P", 0.6144, 0.625, 0.3252], ["P", 0.8856, 0.875, 0.3252], ["Ga", 0.0, 0.0, 0.2787], ["In", 0.25, 0.25, 0.2787], ["Ga", 0.0, 0.5, 0.2787], ["In", 0.25, 0.75, 0.2787], ["Ga", 0.5, 0.0, 0.2787], ["In", 0.75, 0.25, 0.2787], ["Ga", 0.5, 0.5, 0.2787], ["In", 0.75, 0.75, 0.2787], ["P", 0.1144, 0.375, 0.2323], ["P", 0.3856, 0.125, 0.2323], ["P", 0.1144, 0.875, 0.2323], ["P", 0.3856, 0.625, 0.2323], ["P", 0.6144, 0.375, 0.2323], ["P", 0.8856, 0.125, 0.2323], ["P", 0.6144, 0.875, 0.2323], ["P", 0.8856, 0.625, 0.2323], ["Ga", 0.0, 0.25, 0.1858], ["In", 0.25, 0.0, 0.1858], ["Ga", 0.0, 0.75, 0.1858], ["In", 0.25, 0.5, 0.1858], ["Ga", 0.5, 0.25, 0.1858], ["In", 0.75, 0.0, 0.1858], ["Ga", 0.5, 0.75, 0.1858], ["In", 0.75, 0.5, 0.1858], ["P", 0.1144, 0.125, 0.1394], ["P", 0.3856, 0.375, 0.1394], ["P", 0.1144, 0.625, 0.1394], ["P", 0.3856, 0.875, 0.1394], ["P", 0.6144, 0.125, 0.1394], ["P", 0.8856, 0.375, 0.1394], ["P", 0.6144, 0.625, 0.1394], ["P", 0.8856, 0.875, 0.1394], ["Ga", 0.9999, 0.9993, 0.0929], ["In", 0.2472, 0.2508, 0.0917], ["Ga", 0.9978, 0.5012, 0.0915], ["In", 0.2453, 0.751, 0.0928], ["Ga", 0.4973, 0.0069, 0.0949], ["In", 0.7391, 0.2574, 0.0928], ["Ga", 0.5013, 0.4997, 0.0926], ["In", 0.7513, 0.7469, 0.0941], ["P", 0.1056, 0.3721, 0.0422], ["P", 0.3786, 0.1167, 0.0455], ["P", 0.1078, 0.8692, 0.0434], ["P", 0.3821, 0.6237, 0.0456], ["P", 0.6098, 0.3819, 0.0411], ["P", 0.8683, 0.117, 0.0495], ["P", 0.6198, 0.8854, 0.0524], ["P", 0.8718, 0.6163, 0.0443], ["Ga", 0.9624, 0.2481, 0.0033], ["In", 0.2682, 0.962, 0.9972], ["Ga", 0.9753, 0.7486, 0.9994], ["In", 0.2643, 0.4805, 0.9994], ["Ga", 0.4718, 0.2606, 0.0016], ["In", 0.7568, 0.9801, 0.9973], ["Ga", 0.5067, 0.761, 0.0105], ["In", 0.7612, 0.4865, 0.9885], ["O", 0.8068, 0.7134, 0.5329], ["O", 0.8614, 0.4221, 0.6752], ["O", 0.0175, 0.6549, 0.9543], ["O", 0.8836, 0.2044, 0.522], ["O", 0.4296, 0.7497, 0.7072], ["O", 0.9796, 0.7189, 0.7558], ["Hf", 0.3754, 0.5663, 0.7122], ["Hf", 0.8336, 0.5726, 0.6411], ["O", 0.0883, 0.3676, 0.622], ["Hf", 0.4167, 0.8374, 0.5577], ["O", 0.8837, 0.434, 0.7601], ["O", 0.3387, 0.2129, 0.8767], ["O", 0.7916, 0.6313, 0.7137], ["O", 0.408, 0.4654, 0.4989], ["O", 0.7911, 0.2904, 0.8866], ["Hf", 0.4215, 0.3622, 0.9058], ["O", 0.8921, 0.3645, 0.9676], ["O", 0.6409, 0.3069, 0.7164], ["O", 0.5022, 0.8052, 0.8883], ["O", 0.4131, 0.9846, 0.7866], ["Hf", 0.7071, 0.1481, 0.7442], ["O", 0.0621, 0.6284, 0.821], ["Hf", 0.4089, 0.834, 0.8278], ["Hf", 0.4691, 0.2428, 0.7147], ["O", 0.0593, 0.1165, 0.7648], ["O", 0.2473, 0.4471, 0.6806], ["Hf", 0.2214, 0.0563, 0.8976], ["O", 0.5456, 0.1943, 0.781], ["O", 0.6255, 0.6035, 0.8581], ["O", 0.621, 0.5307, 0.5723], ["O", 0.0662, 0.4191, 0.8939], ["O", 0.287, 0.9027, 0.5984], ["O", 0.5573, 0.085, 0.7061], ["O", 0.9851, 0.7848, 0.875], ["O", 0.4059, 0.3967, 0.7392], ["O", 0.9134, 0.911, 0.793], ["Hf", 0.7492, 0.8355, 0.5735], ["O", 0.2182, 0.6845, 0.6777], ["O", 0.1358, 0.9524, 0.9397], ["Hf", 0.7172, 0.4499, 0.8622], ["Hf", 0.9745, 0.9241, 0.9131], ["O", 0.4145, 0.9573, 0.5119], ["Hf", 0.5603, 0.6419, 0.9171], ["O", 0.2426, 0.7815, 0.8185], ["O", 0.0605, 0.1559, 0.5716], ["O", 0.4231, 0.6471, 0.8204], ["Hf", 0.5811, 0.6882, 0.6646], ["O", 0.2796, 0.1445, 0.6085], ["Hf", 0.2697, 0.4986, 0.5344], ["O", 0.995, 0.6438, 0.6573], ["O", 0.0774, 0.122, 0.6649], ["Hf", 0.1824, 0.3059, 0.8489], ["O", 0.4195, 0.8607, 0.974], ["Hf", 0.427, 0.1352, 0.8212], ["O", 0.1595, 0.3504, 0.5274], ["Hf", 0.9678, 0.2787, 0.7689], ["O", 0.5588, 0.577, 0.7321], ["Hf", 0.5155, 0.9234, 0.7316], ["O", 0.0909, 0.9841, 0.852], ["Hf", 0.146, 0.0282, 0.6093], ["O", 0.3506, 0.3417, 0.9699], ["O", 0.8194, 0.1764, 0.7949], ["O", 0.5956, 0.8417, 0.5519], ["Hf", 0.3197, 0.8304, 0.6597], ["O", 0.3578, 0.9739, 0.8669], ["O", 0.6611, 0.5144, 0.6575], ["O", 0.5702, 0.3319, 0.8706], ["O", 0.5461, 0.8112, 0.7862], ["O", 0.3478, 0.9642, 0.7013], ["Hf", 0.756, 0.519, 0.532], ["O", 0.617, 0.6973, 0.974], ["Hf", 0.1367, 0.5453, 0.6414], ["Hf", 0.955, 0.2689, 0.6629], ["O", 0.6954, 0.512, 0.926], ["O", 0.6442, 0.8207, 0.7028], ["O", 0.6371, 0.1232, 0.5034], ["Hf", 0.2537, 0.5933, 0.827], ["O", 0.2845, 0.2324, 0.7964], ["O", 0.201, 0.6283, 0.8884], ["Hf", 0.6564, 0.1819, 0.904], ["O", 0.9641, 0.1509, 0.9545], ["O", 0.0871, 0.0797, 0.4869], ["O", 0.3571, 0.4034, 0.5874], ["O", 0.7636, 0.7101, 0.7939], ["Hf", 0.0512, 0.7853, 0.6991], ["O", 0.8876, 0.8705, 0.9682], ["Hf", 0.9569, 0.0366, 0.5361], ["O", 0.0669, 0.3228, 0.7148], ["Hf", 0.1706, 0.0503, 0.7167], ["O", 0.2826, 0.2041, 0.7082], ["O", 0.9991, 0.2365, 0.8389], ["O", 0.6439, 0.0299, 0.9448], ["Hf", 0.8942, 0.5869, 0.7916], ["O", 0.4362, 0.5299, 0.9258], ["O", 0.6639, 0.5838, 0.4801], ["Hf", 0.2258, 0.3598, 0.7448], ["O", 0.7146, 0.3472, 0.5238], ["Hf", 0.0662, 0.8157, 0.8083], ["O", 0.6964, 0.4829, 0.794], ["O", 0.4719, 0.7884, 0.6246], ["O", 0.8802, 0.4955, 0.5859], ["Hf", 0.7973, 0.8262, 0.7415], ["O", 0.3393, 0.7035, 0.5275], ["O", 0.8674, 0.0384, 0.8824], ["O", 0.1562, 0.5762, 0.4874], ["Hf", 0.2793, 0.2978, 0.6325], ["O", 0.4449, 0.3062, 0.656], ["O", 0.6136, 0.2751, 0.5998], ["Hf", 0.5317, 0.427, 0.6121], ["O", 0.8598, 0.2014, 0.7129], ["O", 0.8755, 0.5321, 0.8553], ["O", 0.5528, 0.0818, 0.8692], ["Hf", 0.0341, 0.6028, 0.8928], ["Hf", 0.9879, 0.3275, 0.5575], ["O", 0.3052, 0.4339, 0.8573], ["O", 0.1306, 0.2024, 0.9012], ["O", 0.3485, 0.0589, 0.9448], ["Hf", 0.7248, 0.196, 0.5626], ["Hf", 0.723, 0.4637, 0.7221], ["O", 0.1306, 0.8887, 0.749], ["O", 0.1914, 0.5835, 0.5857], ["O", 0.897, 0.9239, 0.4862], ["O", 0.7008, 0.9754, 0.756], ["O", 0.7923, 0.0139, 0.5695], ["Hf", 0.9396, 0.0635, 0.8226], ["O", 0.546, 0.2522, 0.9469], ["O", 0.2486, 0.5447, 0.7613], ["O", 0.9053, 0.871, 0.6936], ["O", 0.7336, 0.7261, 0.6254], ["Hf", 0.5944, 0.6397, 0.7941], ["O", 0.867, 0.2542, 0.6047], ["O", 0.4471, 0.5607, 0.6524], ["O", 0.1092, 0.3829, 0.7949], ["Hf", 0.4837, 0.9613, 0.9211], ["Hf", 0.9618, 0.2775, 0.9081], ["O", 0.1478, 0.914, 0.6661], ["O", 0.9298, 0.4437, 0.5065], ["O", 0.0326, 0.9265, 0.5764]]}, "definitions": "The barrier for holes is the channel's valence edge less the insulator's, and that for electrons is the insulator's conduction edge less the channel's. By our own rule, the glass's valence edge passes over one filled level for every 20 anions, which in oxides usually puts it 0.2 to 0.7 eV under the highest, and with nitrogen can put it further. Its conduction edge passes over up to as many empty levels that are spread over fewer than ten atoms.", "run_times": ["r²SCAN and HSE06 on the channel's crystal in our DFT code (8 atoms): 85 s on 16 vCPUs (Intel Xeon).", "melt, quench and vibrations of the glass with PET-MAD, 6 runs (99 atoms): 858 to 1,550 s each on 4 vCPUs (AMD EPYC, Intel Xeon).", "r²SCAN relaxation of the glass in our DFT code, 6 runs (99 atoms): 121 to 575 s each on 16 vCPUs (AMD EPYC, Intel Xeon).", "levels of the glass in our DFT code, once with HSE06 and twice with dielectric-dependent PBE0, 6 runs (99 atoms): 457 to 883 s each on 16 vCPUs (AMD EPYC, Intel Xeon).", "melt and quench of the insulator on the channel with PET-MAD, 10 runs (226 atoms): 941 to 1,281 s each on 16 vCPUs (AMD EPYC).", "r²SCAN relaxation of the stack in our DFT code, 10 runs (226 atoms): 225 to 646 s each on 16 vCPUs (AMD EPYC, Intel Xeon)."]}